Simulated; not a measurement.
{"material": "amorphous SiO₂/largely crystalline HfO₂ with an oxide layer of 75% Y and 25% Ga", "family": "dipole layers between amorphous silica and largely crystalline hafnia", "design": {"dopant": "Ga", "codopant": "Y", "share": 75}, "added_cations_1e14_per_cm2": {"Ga": 1.81, "Y": 5.44}, "method": "Learned potentials made this structure. NEP89 quenched the two films, and PET-MAD relaxed them, and then, with every mass set to 25 u, melted the middle of the stack at 5000 K, held it at 3200 K for 4.5 ps, cooled it to 1400 K in 9 ps and then to 100 K, and relaxed it. r²SCAN at 500 eV (PAW, Γ point, dipole correction) then relaxed it for up to 12 steps, towards 0.12 eV/Å. Atoms tagged 0 stayed where the potentials put them, and those tagged 2 moved as one body. The undoped stacks' and crystalline oxides' values were calculated beforehand in the DFT code, with the same PAW files. A threshold shift is the vacuum step of a blank, which is the same stack with a layer of HfO₂, less this stack's.", "check_against_measurements": "This method missed its check: for six elements, differences between mean shifts were 0.32 V off, where 0.25 was allowed and predicting no change gives 0.44. That supports a large change's direction, and not its size. The other quantities are unchecked. No measured shift was compared for Ga. Measured with Y alone, in other stacks: −0.14 V for 0.1 nm of its oxide, and −0.22 V for 0.7 nm (Zheng et al., IEEE Transactions on Electron Devices, 2022).", "limits": "There is no silicon channel, gate metal or fixed charge, and the layer was put at the interface by hand. The potentials have no explicit long-range electrostatics. PET-MAD's energies favour large dipoles more than r²SCAN's do, so it probably exaggerates differences between layers. The slab's free faces can set its gap. The melt's height is fixed by an assumed volume for each oxide, which the added thickness mostly repeats.", "note": "This is one small glass. Its step scatters from glass to glass by 0.6 to 1.2 V, depending on the layer, so only the mean of many is a prediction. A state's shares are as the DFT code divides it among the atoms, and another division would give other shares.", "zero_of_the_shifts": "The blank only adds HfO₂ to HfO₂, which should shift nothing, yet its vacuum step lies 0.26 ± 0.05 V from that of the stack with no layer, for an unknown cause. So the zero of these shifts is unsure by about that much, and those from the blank were mostly more negative than the measured ones. This layer's mean shift is negative from the blank and positive from the stack with no layer, so the calculation doesn't show which way it moves a threshold.", "threshold_shift_of_all_cells_V": {"mean": -0.229, "standard_error": 0.067, "cells": 128, "mean_from_the_stack_with_no_layer": 0.036}, "r2SCAN": {"vacuum_step_hafnia_less_silica_eV": -1.774, "slab_gap_eV": 4.149, "highest_filled_state_shares": {"Si": 0.04, "O": 0.94, "Hf": 0.0, "Y": 0.02, "Ga": 0.0}, "lowest_empty_state_shares": {"Si": 0.0, "O": 0.41, "Hf": 0.59, "Y": 0.0, "Ga": 0.0}, "threshold_shift_V": -0.059, "largest_force_left_eV_per_angstrom": 0.101, "dopants": {"Ga": {"effective_coordination_number": 3.9, "oxygen_bond_angstrom": 1.853, "share_of_its_oxygens_on_Si": 0.14, "share_of_its_oxygens_on_Hf": 0.43}, "Y": {"effective_coordination_number": 5.23, "oxygen_bond_angstrom": 2.263, "share_of_its_oxygens_on_Si": 0.42, "share_of_its_oxygens_on_Hf": 0.54}}, "Si_O_Si_bridges": 42, "oxygens_on_one_Si": 12, "O_O_bonds": 0}, "structure_from_the_learned_potentials": {"cell_angstrom": [10.5, 10.5, 29.0], "elements": "Si O O O O Si O Si O O O O O O O O Si O O O O Si Si O Si Si Si Si O O O O O O O O O Si O O O Si Si O O O Si O Si Si Si Si O O Si O O O O O O O Si Si O O Si Si O Si O O Hf O O O Hf O O Hf O Hf Hf Hf O O O Hf Hf Hf O O O O O O O O O O O Hf O Hf Hf O O O Hf Hf O Hf O Hf O O O O O Hf Hf O O O O O Hf O O O O Hf Hf O Hf O O O O O O O Hf Hf O O Y Y O Y Y Y O O Ga O O O Ga O O O Y O", "tags": "11111001100110100000000001110111011111111100100110011011011010110000000121211111112121121212121212212222112111111121222221222111221221112222122211111111111111111111", "positions_angstrom": [[2.856, 0.469, 11.132], [5.52, 3.477, 10.762], [8.007, 7.584, 12.105], [0.055, 7.665, 11.187], [4.131, 10.364, 10.384], [8.188, 0.898, 6.749], [1.486, 5.811, 5.1], [4.285, 3.26, 11.833], [2.698, 7.313, 11.577], [5.612, 6.841, 7.097], [10.018, 4.666, 8.359], [8.252, 3.279, 10.15], [1.439, 3.249, 13.564], [2.063, 1.444, 7.72], [8.802, 9.253, 10.236], [3.98, 1.221, 5.771], [5.26, 0.381, 6.342], [0.76, 6.857, 7.415], [5.217, 0.581, 7.943], [10.128, 4.132, 5.853], [8.543, 2.496, 7.076], [6.962, 6.324, 7.895], [1.515, 7.2, 6.009], [6.756, 0.891, 5.937], [4.861, 9.972, 9.051], [1.324, 6.674, 11.137], [9.682, 2.461, 10.432], [9.2, 0.654, 13.021], [9.312, 0.175, 5.775], [0.943, 5.537, 12.316], [6.255, 4.342, 18.289], [7.505, 5.936, 14.14], [3.102, 7.544, 6.223], [10.308, 0.902, 14.206], [4.493, 5.775, 15.271], [3.383, 1.982, 11.436], [6.265, 9.395, 9.63], [1.418, 3.998, 12.112], [1.647, 0.256, 10.036], [10.234, 1.667, 9.111], [6.628, 5.347, 9.195], [1.058, 6.612, 15.47], [1.259, 4.335, 5.814], [4.125, 8.691, 8.358], [1.42, 5.87, 9.715], [7.865, 5.227, 7.03], [2.407, 1.551, 6.09], [7.271, 5.132, 11.701], [1.403, 3.538, 15.191], [0.943, 5.465, 8.236], [9.067, 4.085, 7.108], [7.731, 9.174, 9.044], [9.599, 9.554, 12.744], [0.387, 9.993, 7.639], [9.228, 8.469, 11.569], [7.707, 1.049, 13.447], [1.448, 0.438, 5.394], [9.45, 1.407, 11.623], [7.171, 3.082, 15.91], [7.754, 7.709, 8.328], [0.46, 3.335, 11.004], [8.077, 10.421, 8.094], [6.928, 4.267, 10.398], [7.056, 6.394, 12.665], [0.643, 8.482, 5.457], [5.111, 9.277, 6.018], [0.287, 9.986, 6.016], [4.492, 8.036, 6.901], [2.027, 2.975, 5.356], [0.948, 0.635, 8.64], [1.867, 4.512, 7.317], [5.551, 6.969, 12.943], [8.456, 9.713, 22.361], [0.693, 6.384, 19.669], [4.575, 9.706, 23.848], [0.673, 9.483, 19.258], [2.242, 2.731, 18.337], [0.422, 9.757, 16.26], [1.775, 5.124, 15.297], [1.994, 9.609, 17.575], [5.809, 9.122, 16.54], [7.499, 6.061, 18.582], [0.621, 0.952, 23.458], [2.28, 6.112, 18.439], [7.341, 0.964, 22.078], [8.748, 6.102, 20.265], [10.009, 6.404, 15.311], [5.873, 0.959, 23.472], [9.884, 8.004, 19.8], [3.213, 6.197, 22.367], [8.522, 7.874, 18.364], [1.766, 9.699, 23.886], [5.914, 9.531, 19.545], [4.575, 6.201, 23.849], [3.493, 9.792, 20.332], [1.768, 6.197, 23.886], [1.026, 1.112, 17.87], [7.02, 6.213, 23.9], [1.77, 2.698, 23.885], [3.408, 6.124, 20.213], [4.625, 4.457, 21.884], [0.623, 7.95, 23.463], [4.621, 0.954, 21.886], [0.622, 4.45, 23.462], [4.855, 0.852, 19.704], [6.223, 1.161, 18.119], [4.578, 2.709, 23.841], [3.598, 4.463, 18.129], [10.022, 1.032, 16.266], [4.578, 8.088, 19.827], [0.786, 2.636, 19.897], [10.211, 0.88, 19.722], [5.207, 1.321, 15.321], [10.165, 4.418, 19.723], [9.868, 0.964, 21.874], [3.469, 2.64, 20.015], [9.873, 7.958, 21.879], [4.626, 7.949, 21.889], [9.826, 9.713, 23.832], [5.872, 4.459, 23.474], [8.458, 6.213, 22.367], [3.01, 4.361, 11.709], [7.343, 7.961, 22.082], [7.021, 2.711, 23.894], [7.018, 9.711, 23.891], [8.81, 9.809, 20.231], [4.844, 4.421, 19.748], [2.429, 10.335, 12.509], [2.094, 0.95, 22.07], [9.827, 6.208, 23.84], [8.737, 2.754, 20.216], [8.456, 2.714, 22.363], [3.211, 9.7, 22.369], [1.091, 4.402, 18.189], [7.401, 2.713, 18.623], [7.25, 6.255, 16.665], [9.87, 4.461, 21.878], [2.099, 7.948, 22.077], [7.343, 4.466, 22.083], [2.095, 4.449, 22.072], [2.576, 2.823, 16.089], [9.829, 2.709, 23.834], [5.874, 7.957, 23.476], [3.211, 2.701, 22.364], [2.977, 9.786, 15.794], [3.607, 0.636, 17.996], [1.41, 9.614, 14.145], [8.621, 4.839, 15.668], [8.194, 0.258, 16.005], [4.83, 3.627, 15.548], [3.464, 6.179, 13.247], [7.461, 9.806, 17.926], [4.724, 3.551, 13.36], [3.264, 8.03, 18.32], [4.584, 10.498, 16.379], [5.983, 2.656, 20.112], [5.853, 6.432, 19.652], [10.43, 3.115, 15.78], [7.028, 1.389, 15.098], [1.413, 7.23, 16.953], [1.845, 7.479, 14.342], [8.813, 4.431, 18.172], [5.991, 7.241, 15.283], [8.971, 1.218, 18.167]]}, "structure_after_r2SCAN": {"cell_angstrom": [10.5, 10.5, 29.0], "elements": "Si O O O O Si O Si O O O O O O O O Si O O O O Si Si O Si Si Si Si O O O O O O O O O Si O O O Si Si O O O Si O Si Si Si Si O O Si O O O O O O O Si Si O O Si Si O Si O O Hf O O O Hf O O Hf O Hf Hf Hf O O O Hf Hf Hf O O O O O O O O O O O Hf O Hf Hf O O O Hf Hf O Hf O Hf O O O O O Hf Hf O O O O O Hf O O O O Hf Hf O Hf O O O O O O O Hf Hf O O Y Y O Y Y Y O O Ga O O O Ga O O O Y O", "tags": "11111001100110100000000001110111011111111100100110011011011010110000000121211111112121121212121212212222112111111121222221222111221221112222122211111111111111111111", "positions_angstrom": [[2.855, 0.454, 11.137], [5.473, 3.443, 10.713], [8.114, 7.435, 11.911], [0.2, 7.793, 11.207], [4.131, 10.396, 10.367], [8.188, 0.898, 6.749], [1.486, 5.811, 5.1], [4.229, 3.29, 11.782], [2.807, 7.262, 11.505], [5.612, 6.841, 7.097], [10.018, 4.666, 8.359], [8.195, 3.217, 10.059], [1.44, 3.273, 13.444], [2.063, 1.444, 7.72], [8.845, 9.247, 10.182], [3.98, 1.221, 5.771], [5.26, 0.381, 6.342], [0.76, 6.857, 7.415], [5.217, 0.581, 7.943], [10.128, 4.132, 5.853], [8.543, 2.496, 7.076], [6.962, 6.324, 7.895], [1.515, 7.2, 6.009], [6.756, 0.891, 5.937], [4.861, 9.972, 9.051], [1.391, 6.706, 11.106], [9.639, 2.442, 10.354], [9.162, 0.658, 12.929], [9.312, 0.175, 5.775], [0.939, 5.565, 12.249], [6.315, 4.405, 18.117], [7.561, 5.939, 14.041], [3.102, 7.544, 6.223], [10.309, 0.918, 14.072], [4.56, 5.876, 15.209], [3.393, 1.937, 11.553], [6.27, 9.401, 9.639], [1.377, 4.028, 11.998], [1.638, 0.295, 10.048], [10.229, 1.674, 9.045], [6.608, 5.344, 9.187], [1.135, 6.588, 15.317], [1.259, 4.335, 5.814], [4.125, 8.691, 8.358], [1.419, 5.883, 9.699], [7.865, 5.227, 7.03], [2.407, 1.551, 6.09], [7.262, 5.007, 11.68], [1.441, 3.534, 15.067], [0.943, 5.465, 8.236], [9.067, 4.085, 7.108], [7.729, 9.174, 9.033], [9.478, 9.53, 12.73], [0.387, 9.993, 7.639], [9.272, 8.456, 11.503], [7.69, 1.146, 13.336], [1.448, 0.438, 5.394], [9.448, 1.341, 11.508], [7.22, 3.122, 15.885], [7.754, 7.709, 8.328], [0.364, 3.364, 10.947], [8.077, 10.421, 8.094], [6.892, 4.213, 10.342], [7.115, 6.338, 12.557], [0.643, 8.482, 5.457], [5.111, 9.277, 6.018], [0.287, 9.986, 6.016], [4.492, 8.036, 6.901], [2.027, 2.975, 5.356], [0.948, 0.635, 8.64], [1.867, 4.512, 7.317], [5.636, 6.975, 12.82], [8.532, 9.751, 22.182], [0.755, 6.422, 19.466], [4.651, 9.744, 23.668], [0.733, 9.517, 19.11], [2.288, 2.732, 18.184], [0.413, 9.762, 16.148], [1.868, 5.105, 15.214], [2.026, 9.628, 17.419], [5.82, 9.223, 16.342], [7.556, 6.116, 18.426], [0.698, 0.99, 23.279], [2.341, 6.127, 18.244], [7.417, 1.002, 21.899], [8.816, 6.145, 20.097], [10.088, 6.389, 15.138], [5.949, 0.997, 23.292], [9.946, 8.04, 19.626], [3.289, 6.235, 22.188], [8.58, 7.923, 18.206], [1.842, 9.737, 23.706], [5.959, 9.558, 19.356], [4.652, 6.239, 23.67], [3.55, 9.832, 20.151], [1.844, 6.235, 23.706], [1.065, 1.128, 17.714], [7.097, 6.251, 23.72], [1.847, 2.736, 23.706], [3.461, 6.138, 20.02], [4.702, 4.495, 21.704], [0.7, 7.988, 23.283], [4.698, 0.992, 21.707], [0.699, 4.488, 23.282], [4.912, 0.892, 19.527], [6.271, 1.2, 17.957], [4.655, 2.747, 23.661], [3.683, 4.46, 17.906], [10.047, 1.054, 16.118], [4.625, 8.126, 19.648], [0.84, 2.66, 19.732], [10.258, 0.91, 19.547], [5.208, 1.456, 15.19], [10.228, 4.456, 19.544], [9.944, 1.002, 21.695], [3.529, 2.682, 19.855], [9.949, 7.996, 21.699], [4.702, 7.987, 21.71], [9.902, 9.751, 23.653], [5.948, 4.497, 23.294], [8.535, 6.251, 22.188], [2.945, 4.33, 11.505], [7.42, 7.999, 21.902], [7.098, 2.748, 23.714], [7.094, 9.748, 23.711], [8.87, 9.844, 20.064], [4.904, 4.461, 19.563], [2.433, 10.234, 12.467], [2.171, 0.987, 21.891], [9.903, 6.245, 23.661], [8.794, 2.805, 20.031], [8.533, 2.752, 22.183], [3.288, 9.738, 22.189], [1.161, 4.418, 18.032], [7.451, 2.755, 18.425], [7.306, 6.365, 16.524], [9.946, 4.499, 21.698], [2.175, 7.986, 21.898], [7.419, 4.504, 21.904], [2.171, 4.487, 21.893], [2.604, 2.801, 15.952], [9.905, 2.747, 23.655], [5.95, 7.995, 23.297], [3.287, 2.739, 22.184], [2.965, 9.85, 15.636], [3.649, 0.697, 17.834], [1.343, 9.536, 14.032], [8.671, 4.875, 15.565], [8.21, 0.307, 15.84], [4.83, 3.756, 15.553], [3.581, 6.111, 13.139], [7.49, 9.832, 17.741], [4.608, 3.793, 13.287], [3.309, 8.06, 18.149], [4.572, 10.583, 16.18], [6.046, 2.709, 19.93], [5.904, 6.478, 19.484], [10.467, 3.13, 15.659], [7.032, 1.472, 14.997], [1.46, 7.249, 16.788], [1.936, 7.442, 14.203], [8.877, 4.5, 17.994], [6.057, 7.331, 15.122], [9.01, 1.243, 18.002]]}, "run_times": ["melt and quench of 2 cells with the learned potential PET-MAD, 64 runs (164 atoms): 2,831 to 5,038 s each on 4 vCPUs (AMD EPYC, Intel Xeon).", "r²SCAN relaxation, 128 runs (164 atoms): 103 to 878 s each on 16 vCPUs (AMD EPYC, Intel Xeon).", "HSE06 single point, 4 runs (164 atoms): 434 to 702 s each on 16 vCPUs (AMD EPYC, Intel Xeon)."]}